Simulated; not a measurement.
{"formula": "Na2HfGe2O7", "space_group": "P-1", "property": "refractive index and optical absorption", "method": {"name": "r²SCAN by independent particles, moved to HSE06's gap, without excitons, local fields, phonons or spin–orbit coupling", "program": "dft", "known_error": "In our tests on 54 crystals with direct gaps over 1.2 eV, it missed the refractive index measured below the gap by 3% on average, while Abbe numbers were about a quarter too high, and absorption near the edge was often only half the measured."}, "notes": ["The remaining notes are on the crystal's structure and ground state.", "The gap in r²SCAN is typically 20 to 30% too narrow, by our tests."], "values": {"refractive_index_at_long_wavelengths": 1.72, "electronic_permittivity": 2.96, "refractive_index_at_589_nm": 1.74, "refractive_index_at_589_nm_by_polarisation": {"at 16° from b": 1.72, "at 28° from c": 1.74, "at 29° from a": 1.76}, "birefringence_at_long_wavelengths": 0.044, "birefringence_at_589_nm": 0.047, "abbe_number": 48, "onset_of_direct_absorption_at_1_per_μm_eV": 5.97, "onset_above_band_gap_eV": 0.38, "onset_of_direct_absorption_at_10_per_μm_eV": 6.6, "direct_absorption_at_589_nm_per_μm": 0, "efficiency_of_an_ideal_solar_cell_0.5_μm_thick_by_direct_absorption_percent": 0.0}, "structure": {"cell": {"a": 5.617, "b": 6.638, "c": 9.124, "alpha": 70.24, "beta": 89.11, "gamma": 87.36}, "sites": [["Na", "2i", 0.2269, 0.4085, 0.1193], ["Na", "2i", 0.2697, 0.157, 0.5048], ["Hf", "2i", 0.2673, 0.8014, 0.2773], ["Ge", "2i", 0.1988, 0.5521, 0.6644], ["Ge", "2i", 0.2752, 0.8553, 0.8563], ["O", "2i", 0.0459, 0.0206, 0.7521], ["O", "2i", 0.1022, 0.506, 0.3406], ["O", "2i", 0.2165, 0.5935, 0.8494], ["O", "2i", 0.2519, 0.7903, 0.5133], ["O", "2i", 0.2784, 0.7982, 0.0553], ["O", "2i", 0.4041, 0.3496, 0.6697], ["O", "2i", 0.4453, 0.0884, 0.2303]], "relaxed_in": "r²SCAN", "starting_structure": "a guess, made by putting other elements into another crystal's structure, and relaxing or resizing it with learned potentials"}, "ground_state": {"method": "r²SCAN", "program": "dft", "energy_above_hull_meV_per_atom": 0, "magnetic_order": "none"}, "notes_on_the_results": {"notes": ["Every transition is moved up by 1.14 eV, which makes the least direct gap 5.59 eV, as in HSE06. That is also its band gap.", "The transition across r²SCAN's least direct gap, at Γ, is forbidden or nearly so: its Kane energy 2|p|²/m is under 0.01 eV. The first transition at that point whose mean Kane energy is 1 eV or more lies 0.40 eV higher.", "Direct absorption that is under 1 per μm, but can still matter in a thick piece, begins at the least direct gap of 5.59 eV.", "Some polarisation reaches 1 per μm at 5.81 eV, and at 6.20 eV all of them do, a spread of 0.38 eV. The first polarisation lies at 43° from b and the last at 48° from a, 80° apart.", "Up to 13 eV, the mean ε₂, smoothed by 0.1 eV, has a peak of 4.5 at 8.4 eV.", "The onsets share the error of HSE06's gap. In our tests on crystals other than halides to which it gave 4 to 6 eV, HSE06 missed 14 measured band gaps by 0.4 eV on average, nearly always too narrow, and 28 edges of absorption by as much, either way."]}, "run_times": {"this_property": ["HSE06 single point with band energies (24 atoms, 18 k-points, bands at 6 k-points): 44 s on 16 vCPUs (Intel Xeon).", "r²SCAN single point with independent-particle optics (24 atoms, 60 k-points, 194 bands, k·p interpolation between the k-points): 42 s on 16 vCPUs (Intel Xeon).", "r²SCAN single point with independent-particle optics (24 atoms, 60 k-points, 1 k-point for the optics, 51 empty bands): 15 s on 16 vCPUs (AMD EPYC).", "Together these used 27 vCPU-minutes."]}}